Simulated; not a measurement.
{"formula": "Li3LaPo3", "space_group": "R-3", "property": "orbital make-up of the electronic states", "method": {"name": "r²SCAN+rVV10, with Löwdin's projections of the states", "program": "our DFT code", "known_error": "In our tests on 61 crystals, our DFT code and VASP agreed within 0.05 eV on a centre and 1 point on a share nine times in ten, but another choice of orbitals often changes a share by 10 to 60% of itself, and typically moves a centre by 0.1 eV, or by 0.3 for an early metal's d and 0.7 for a metal's p."}, "notes": ["Our DFT code projects the states on free atoms' orbitals, made orthogonal by Löwdin's method, and our own script averages over energy, so counts and shares are approximate.", "A shell's centre is the mean energy of the middle 80% of its filled states, over all its element's atoms, and its marks are the means around their 10% and 90% points. Its count includes its share of the bonds, so a formally empty shell has one too.", "Energies are from the valence-band top, and states are counted down to −12 eV, or −17 for La 5d and Po 6p. A shell may have gaps between its marks, so its centre is a mean and needn't be a level. Weight in a distant band can pull a mark far out, and the centre too.", "The shares of the highest filled and the lowest empty state are means over any states that are degenerate with them. Those within 0.3 eV can differ, since a flatter band nearby can outweigh that state.", "The rest of the states lies in shells that aren't named, such as most elements' outer s, or in no orbital, as between the atoms. Most metals' empty p shells aren't projected on, so their neighbours' counts and shares take in part of that weight.", "The d shell of La is wide enough to take in part of the neighbours' states, so its weight in the filled states can be too high.", "The f shell of La is empty in the free atom, so its count is mixed in from other states, and its weight in the filled states depends much on the projection.", "r²SCAN puts the empty f levels of La too low, so their share of the lowest empty states can be too high.", "These states are calculated without spin–orbit coupling, which would split Po 6p.", "The remaining notes are on the crystal's structure and ground state.", "Nearly all the compounds of Po from which the hull is built are copies of like elements' compounds, so a missing competing phase is likelier than usual.", "Without spin–orbit coupling, the gap in r²SCAN+rVV10 of a compound of Pb, Bi or Po can be far wider than the real one, as it is in PbTe and Bi₂Te₃.", "With spin–orbit coupling a gap in r²SCAN+rVV10 is usually too narrow, so it needn't be nearer the real one than the gap without."], "values": {"filled_shells": {"La 5d": {"electrons_per_atom": 1.8, "centre_eV": -1.92, "lower_mark_eV": -7.9, "upper_mark_eV": -0.8}, "La 4f": {"electrons_per_atom": 0.2, "centre_eV": -0.8, "lower_mark_eV": -2.3, "upper_mark_eV": -0.3}, "Po 6p": {"electrons_per_atom": 4.9, "centre_eV": -1.43, "lower_mark_eV": -2.5, "upper_mark_eV": -0.5}}, "shares_within_0.3_eV_of_the_valence_band_top_percent": {"Po 6p": 90, "La 4f": 5, "La 5d": 3, "the rest": 2}, "shares_within_0.3_eV_of_the_conduction_band_bottom_percent": {"La 5d": 63, "La 4f": 17, "Po 6p": 7, "the rest": 12}, "shares_of_the_highest_filled_state_percent": {"Po 6p": 90, "La 4f": 8, "the rest": 2}, "shares_of_the_lowest_empty_state_percent": {"La 5d": 76, "Po 6p": 6, "La 4f": 5, "the rest": 12}}, "structure": {"cell": {"a": 8.175, "c": 22.822}, "sites": [["Li", "18f", 0.0044, 0.326, 0.1235], ["La", "6c", 0, 0, 0.3339], ["Po", "18f", 0.0022, 0.343, 0.917]], "relaxed_in": "r²SCAN+rVV10", "starting_structure": "a guess, made by putting other elements into another crystal's structure, with its cell estimated from like compounds, by learned potentials and a fit to DFT's volumes"}, "ground_state": {"method": "r²SCAN+rVV10", "program": "our DFT code", "energy_above_hull_meV_per_atom": 30, "magnetic_order": "none"}, "run_times": {"this_property": ["Our DFT code, r²SCAN+rVV10 single point with density of states (14 atoms, 4×4×4 k-mesh, 8×8×8 k-mesh for the density of states): 58 s on 16 vCPUs (Intel Xeon)."]}}